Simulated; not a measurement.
{"formula": "ThSe2Cl2", "space_group": "C2/m", "property": "orbital make-up of the electronic states", "method": {"name": "r²SCAN+rVV10, with Löwdin's projections of the states", "program": "our DFT code", "known_error": "In our tests on 61 crystals, our DFT code and VASP agreed within 0.05 eV on a centre and 1 point on a share nine times in ten, but another choice of orbitals often changes a share by 10 to 60% of itself, and typically moves a centre by 0.1 eV, or by 0.3 for an early metal's d and 0.7 for a metal's p."}, "notes": ["Our DFT code projects the states on free atoms' orbitals, made orthogonal by Löwdin's method, and our own script averages over energy, so counts and shares are approximate.", "A shell's centre is the mean energy of the middle 80% of its filled states, over all its element's atoms, and its marks are the means around their 10% and 90% points. Its count includes its share of the bonds, so a formally empty shell has one too.", "Energies are from the valence-band top, and states are counted down to −12 eV, or −17 for Th 6d, Se 4p and Cl 3p. A shell may have gaps between its marks, so its centre is a mean and needn't be a level. Weight in a distant band can pull a mark far out, and the centre too.", "The shares of the highest filled and the lowest empty state are means over any states that are degenerate with them. Those within 0.3 eV can differ, since a flatter band nearby can outweigh that state.", "In reality the 5f states of Th are much changed by spin–orbit coupling and by correlation, which are left out, so their figures are only a rough guide.", "The rest of the states lies in shells that aren't named, such as most elements' outer s, or in no orbital, as between the atoms. Most metals' empty p shells aren't projected on, so their neighbours' counts and shares take in part of that weight.", "The d shell of Th is wide enough to take in part of the neighbours' states, so its weight in the filled states can be too high.", "The f shell of Th is empty in the free atom, so its count is mixed in from other states, and its weight in the filled states depends much on the projection.", "r²SCAN puts the empty f levels of Th too low, so their share of the lowest empty states can be too high.", "These states are calculated without spin–orbit coupling, which would split Se 4p, Th 5f and Th 6d.", "The remaining notes are on the crystal's structure and ground state.", "The gap in r²SCAN+rVV10 is typically 20 to 30% too narrow, by our tests."], "caution": "The crystal's structure or ground state is in some doubt; see the notes after the results.", "structure": {"cell": {"a": 6.933, "b": 13.336, "c": 6.804, "beta": 110.84}, "sites": [["Th", "4g", 0, 0.1477, 0], ["Se", "4i", 0.1476, 0, 0.3514], ["Se", "4i", 0.3442, 0, 0.1292], ["Cl", "8j", 0.2759, 0.2875, 0.2512]], "relaxed_in": "r²SCAN+rVV10", "starting_structure": "a calculated one from the Open Quantum Materials Database"}, "values": {"filled_shells": {"Th 6d": {"electrons_per_atom": 2.2, "centre_eV": null, "lower_mark_eV": null, "upper_mark_eV": -1.0}, "Th 5f": {"electrons_per_atom": 0.6, "centre_eV": -2.32, "lower_mark_eV": -4.3, "upper_mark_eV": -0.4}, "Se 4p": {"electrons_per_atom": 4.2, "centre_eV": -2.33, "lower_mark_eV": -4.7, "upper_mark_eV": -0.6}, "Cl 3p": {"electrons_per_atom": 5.3, "centre_eV": -3.69, "lower_mark_eV": -4.7, "upper_mark_eV": -2.6}}, "shares_within_0.3_eV_of_the_valence_band_top_percent": {"Se 4p": 79, "Th 5f": 9, "Th 6d": 9, "Cl 3p": 1, "the rest": 2}, "shares_within_0.3_eV_of_the_conduction_band_bottom_percent": {"Se 4p": 82, "Th 5f": 5, "Th 6d": 2, "Cl 3p": 1, "the rest": 10}, "shares_of_the_highest_filled_state_percent": {"Se 4p": 78, "Th 6d": 10, "Th 5f": 10, "Cl 3p": 1, "the rest": 1}, "shares_of_the_lowest_empty_state_percent": {"Se 4p": 81, "Th 5f": 5, "Th 6d": 2, "Cl 3p": 1, "the rest": 11}}, "ground_state": {"method": "r²SCAN+rVV10", "program": "our DFT code", "energy_above_hull_meV_per_atom": 31, "magnetic_order": "none"}, "notes_on_the_results": {"notes": ["Part of Th 6d lies far down, among the s bands, which pull its lower mark down to −14.0 eV, and can pull its centre too, which comes out at −4.50 eV, so neither is given as a value.", "The remaining notes are on the crystal's structure and ground state.", "The crystal's relaxation moved far from the starting structure."]}, "run_times": {"this_property": ["Our DFT code, r²SCAN+rVV10 single point with density of states (10 atoms, 100 k-points, 900-point k-mesh for the density of states): 50 s on 16 vCPUs (Intel Xeon)."]}}